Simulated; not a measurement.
{"formula": "Cs2AgInCl6", "space_group": "Fm-3m", "property": "relaxed structure and ground state", "method": {"name": "PBE", "program": "dft", "in_general": "The crystal is relaxed with density functional theory in a plane-wave PAW code, using PBE, a GGA functional, with spin. DFT starts from a learned potential's guess (PET-MAD or PET-OMat) where that lies near the starting structure, and from the starting structure too where the guess goes far. A few collinear magnetic orders are tried wherever a moment survives, and the relaxation keeps the starting symmetry unless such an order lowers it. All this is at 0 K, for perfectly ordered crystals, without zero-point energy, spin–orbit coupling, a Hubbard U or long-range dispersion forces."}, "values": {"volume_Å3_per_atom": 30.32, "density_g_per_cm3": 3.84, "formation_energy_eV_per_atom": -1.427, "band_gap_eV": 1.03, "least_direct_gap_eV": 1.03, "magnetic_order": "none"}, "structure": {"cell": {"a": 10.664}, "sites": [["Cs", "8c", 0.25, 0.25, 0.25], ["Ag", "4a", 0, 0, 0], ["In", "4b", 0.5, 0.5, 0.5], ["Cl", "24e", 0.259, 0, 0]], "relaxed_in": "PBE", "starting_structure": "a measured one from the Crystallography Open Database", "before_relaxation": {"space_group": "Fm-3m", "cell": {"a": 10.469}, "sites": [["Cs", "8c", 0.25, 0.25, 0.25], ["Ag", "4a", 0, 0, 0], ["In", "4b", 0.5, 0.5, 0.5], ["Cl", "24e", 0.2602, 0, 0]]}}, "measured": ["Measured at 213 K: a = 10.469 Å (Tran et al., Materials Horizons, 2017; COD 1546186). The relaxed volume is 5.7% larger. In the measured cell, the relaxed fractional coordinates put every atom within 0.02 Å of its measured place."], "notes_on_the_results": {"notes": ["Relaxed Cs₂AgInCl₆: space group Fm-3m, 10 atoms in the primitive cell, 30.32 Å³ per atom, 3.84 g/cm³", "Neighbours: Cs has 12 Cl at 3.77 Å [CsCl₁₂ cuboctahedron]. Ag has 6 Cl at 2.76 Å [AgCl₆ octahedron]. In has 6 Cl at 2.57 Å [InCl₆ octahedron]. Cl has 1 In at 2.57 Å, 1 Ag at 2.76 Å (In–Cl–Ag 180°) and 4 Cs at 3.77 Å.", "Formation energy: −1.427 eV per atom, from bcc Cs (space group Im-3m), fcc Ag (space group Fm-3m), tetragonal In (space group I4/mmm) and Cl₂ molecules.", "Magnetism: no moments survive from a start with parallel spins.", "Band gap (PBE): 1.03 eV, direct, at Γ."]}, "run_times": {"this_calculation": ["PBE single point, 2 runs (10 atoms): 5 s (5×5×5 k-mesh) and 7 s (3×3×3 k-mesh, spin-polarised) on 4 vCPUs (Intel Xeon).", "PBE relaxation (10 atoms, 3×3×3 k-mesh, 5 steps): 6 s on 4 vCPUs (Intel Xeon).", "PBE single point with band energies, 2 runs (10 atoms, 3×3×3 k-mesh): 5 s (bands at 2 k-points) and 7 s (bands at 20 k-points) on 4 vCPUs (Intel Xeon).", "Together these used 2.0 vCPU-minutes."]}}